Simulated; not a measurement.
{"formula": "Sr3O2(AsO4)", "space_group": "Cmc2_1", "property": "band gap", "method": {"name": "HSE06, without phonons or spin–orbit coupling", "program": "dft", "known_error": "We have no test on such magnets, and in our tests on 44 magnetic insulators of 3d metals HSE06 missed the measured gap by 0.7 eV on average."}, "notes": ["Whether the gap is direct is judged in the zone of the magnetic cell, which is twice as large as the crystal's primitive cell and folds its bands.", "The remaining notes are on the crystal's structure and ground state.", "r²SCAN can choose the wrong magnetic order, or give one to a crystal that really has none."], "caution": "The crystal's structure or ground state is in some doubt; see the notes after the results.", "values": {"band_gap_eV": 2.34, "gap_type": "direct", "least_direct_gap_eV": 2.34, "sizes_of_the_largest_moments_within_atomic_spheres_μB": {"O": 0.48}}, "structure": {"cell": {"a": 9.915, "b": 12.426, "c": 5.418}, "sites": [["Sr", "4a", 0, 0.1035, 0], ["Sr", "8b", 0.1947, 0.3915, 0.0338], ["As", "4a", 0, 0.3057, 0.5755], ["O", "4a", 0, 0.2945, 0.2637], ["O", "4a", 0, 0.4353, 0.6765], ["O", "8b", 0.1375, 0.2453, 0.7011], ["O", "8b", 0.1619, 0.009, 0.2688]], "relaxed_in": "r²SCAN", "starting_structure": "a calculated one from the Alexandria database"}, "ground_state": {"method": "r²SCAN", "program": "dft", "energy_above_hull_meV_per_atom": 83, "band_gap_eV": 1.42, "magnetic_order": "antiferromagnetic"}, "notes_on_the_results": {"notes": ["The remaining notes are on the crystal's structure and ground state.", "In its magnetic order, a distortion strains the crystal by up to 0.4% and shifts atoms by up to 0.08 Å, which is averaged out in the structure that is given."]}, "run_times": {"this_property": ["HSE06 single point with band energies (40 atoms, 12 k-points, bands at 8 k-points, spin-polarised): 1.9 min on 32 vCPUs (AMD EPYC)."]}}